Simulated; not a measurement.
{"formula": "Ca3Co4Sn13", "space_group": "Pm-3n", "property": "Bader charges", "method": {"name": "r²SCAN, with Bader's analysis of the density", "program": "our DFT code", "known_error": "In our tests on over 100 crystals, our DFT code's and VASP's mean charges of an element differed by 0.01 e in the median, and by about 0.3 e at most, in perchlorates, where our DFT code's match a calculation with all the electrons."}, "notes": ["A Bader charge is not an oxidation state: in a salt it's usually smaller, and in an alloy it also counts how the atoms share the space.", "Our own script averages the atoms' charges, and gives any maximum of the density on a bond between two like atoms of a non-metal or metalloid to those atoms.", "Electrons between the atoms, as in an electride, count as an atom's unless the density has a maximum there.", "The values leave out spin–orbit coupling.", "The remaining notes are on the crystal's structure and ground state.", "r²SCAN puts the magnetic metals Cr, Fe and Co too low in energy beside many of their compounds, so one that has been made can seem unstable, most of all where that element is among its competing phases. r²SCAN puts grey tin, the reference for Sn, about 0.1 eV per atom too far below white tin, the metal (against the real difference in Mehl et al., arXiv:2010.07168). So a metal's formation energy can be about 0.1 eV too high for each Sn atom, as our fit to measured intermetallics also finds, with a wide scatter. That changes its energy above the hull only where elemental Sn is a competing phase."], "values": {"mean_charges_e": {"Ca": 1.36, "Co": -0.58, "Sn": -0.14}, "mean_basin_volumes_Å3": {"Ca": 14.1, "Co": 16.0, "Sn": 25.5}}, "structure": {"cell": {"a": 9.565}, "sites": [["Ca", "6c", 0.25, 0, 0.5], ["Co", "8e", 0.25, 0.25, 0.25], ["Sn", "2a", 0, 0, 0], ["Sn", "24k", 0, 0.1585, 0.3004]], "relaxed_in": "r²SCAN", "starting_structure": "a calculated one from the Materials Project"}, "ground_state": {"method": "r²SCAN", "program": "our DFT code", "energy_above_hull_meV_per_atom": 53, "magnetic_order": "none"}, "run_times": {"this_property": ["Our DFT code, r²SCAN single point with Bader charges (40 atoms, 108 k-points): 54 s on 16 vCPUs (AMD EPYC)."]}}